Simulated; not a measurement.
{"formula": "LiCeGe2", "space_group": "Pnma", "property": "optical response and colour of a metal", "method": {"name": "r²SCAN", "program": "dft", "known_error": "In our tests on 21 metals, its reflectance near 633 nm missed the measured one by 4 percentage points in the median, but by 19 to 28 in copper, TiN and AuAl₂, and in an earlier test by 38 in VN."}, "notes": ["The spectrum is that of independent particles, without local fields or spin–orbit coupling. The free electrons' damping isn't calculated, but taken as 0.1 eV. The transitions between bands are smeared by 0.1 eV, and their lifetimes, which would smooth peaks and dips, are left out.", "A reflectance is a flat surface's at normal incidence, and the colour is that of its mirror reflection in daylight. They and ε are means over polarisations. The film is free-standing and has that mean ε, and the sunlight is AM1.5G. The sphere is far smaller than the wavelength, and a value for a range is a mean over photon energy.", "These are the figures of the magnetic order that is given, and can change much with that order. The plasma energy and colour can be far off if the moments are false. Correlation, which makes the electrons of a narrow f band heavier, is left out, so the real plasma energies are probably lower. r²SCAN misplaces the f levels of Ce, so the transitions from or to them are unreliable.", "The lowest plasmon is taken as the first energy at which ε₁ rises through zero with an ε₂ under 2, or under 5 if that zero is sharp. The strongest peak of energy loss can lie far higher. Over 8 eV ε₁ often grazes zero, so the plasmon can be many eV wide, and another zero could have counted. Its energy hasn't been tested against measurement.", "The remaining notes are on the crystal's structure and ground state.", "r²SCAN leaves the 4f electron of trivalent Ce at the Fermi level, which can make an insulator a metal. A partly filled 4f shell has several states in r²SCAN, and a calculation can end in one that is up to 0.1 eV per atom above the lowest.", "r²SCAN can give a metal moments that are too large, or that the real one lacks, and can choose the wrong order."], "caution": "The crystal's structure or ground state is in some doubt; see the notes after the results.", "structure": {"cell": {"a": 7.874, "b": 3.974, "c": 10.73}, "sites": [["Li", "4c", 0.0087, 0.25, 0.1082], ["Ce", "4c", 0.3646, 0.25, 0.8671], ["Ge", "4c", 0.2757, 0.25, 0.5687], ["Ge", "4c", 0.3403, 0.25, 0.1858]], "relaxed_in": "r²SCAN", "starting_structure": "a measured one from the Crystallography Open Database"}, "values": {"unscreened_plasma_energy_of_free_electrons_eV": 1.76, "least_unscreened_plasma_energy_over_polarisations_eV": 1.36, "polarisation_of_plasmon_and_onset": "along b", "lowest_plasmon_eV": 14.46, "interband_onset_eV": null, "reflectance_percent": {"450 nm": 47, "550 nm": 46, "633 nm": 45, "650 nm": 44}, "permittivity_at_633_nm": {"ε1": 11, "ε2": 16}, "interband_ε2": {"0.5 eV": 29, "0.75 eV": 21, "1 eV": 17, "1.25 eV": 17, "1.5 eV": 16, "2 eV": 16, "3 eV": 17, "5 eV": 8.3}, "colour_CIELAB": {"L*": 74, "a*": 0, "b*": -1, "C*": 1}, "sunlight_absorbed_by_an_opaque_piece_percent": 54, "daylight_through_a_10_nm_film_percent": 25, "width_of_hyperbolic_range_eV": 0.0, "absorption_of_a_small_sphere_in_water_um2_per_um3": {"400 to 700 nm": 11, "700 to 1350 nm": 4.8}, "mean_interband_ε2_from_800_to_2500_nm": 19}, "ground_state": {"method": "r²SCAN", "program": "dft", "energy_above_hull_meV_per_atom": 0, "magnetic_order": "ferromagnetic", "kind_of_order_is_decided_in_this_method": false}, "notes_on_the_results": {"notes": ["The free electrons' plasma energy is 1.76 eV (1.4 along a, 2.3 along b and 1.4 along c). The plasmon is given for light polarised along b, where the crystal conducts best. That polarisation's ε₁ first rises through zero at 0.55 eV, but with an ε₂ of 38 that is too damped to count as a plasmon. The lowest zero that is sharp, or has little loss, is the plasmon at 14.46 eV.", "For light polarised along b, the ε₂ of the transitions between bands is already over 1 at 0.3 eV, the lowest energy that is looked at, so no onset is given. A clear window, in which it stays under 1 just above the plasmon, is looked for only where the plasmon lies under 5 eV.", "At 633 nm, depending on the polarisation, it reflects 45% along a, 48% along b and 41% along c, a contrast of 7 points.", "The absorption of a small sphere of it in water has no strong, clear peak between 0.5 and 5 eV, but rises to 62 μm² per μm³ by 5 eV. The sphere's plasmon needs ε₁ near −3.5 and a small ε₂.", "From 3.03 eV to 4.07 eV, ε₁ is negative for one polarisation and positive for another, and that is the widest of several such stretches. But to count as hyperbolic it has to be larger in size than ε₂ in both, and no such range is 0.05 eV wide. Within that stretch it comes nearest at 3.44 eV, where ε is 0.75 + 11i along a, −3.1 + 16i along b and 3.6 + 15i along c.", "The remaining notes are on the crystal's structure and ground state.", "The magnetic order is undecided, since the lowest states are too close to rank with confidence."]}, "run_times": {"this_property": ["r²SCAN single point with independent-particle optics (16 atoms, 336 k-points, 144 empty bands, spin-polarised): 96 min on 16 vCPUs (AMD EPYC)."]}}